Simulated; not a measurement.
{"material": "amorphous SiO₂/largely crystalline HfO₂ with an oxide layer of 75% Ce and 25% Lu", "family": "dipole layers between amorphous silica and largely crystalline hafnia", "design": {"dopant": "Lu", "codopant": "Ce", "share": 75}, "added_cations_1e14_per_cm2": {"Ce": 5.44, "Lu": 1.81}, "method": "Learned potentials made this structure. NEP89 quenched the two films, and PET-MAD relaxed them, and then, with every mass set to 25 u, melted the middle of the stack at 5000 K, held it at 3200 K for 4.5 ps, cooled it to 1400 K in 9 ps and then to 100 K, and relaxed it. r²SCAN at 500 eV (PAW, Γ point, dipole correction) then relaxed it for up to 12 steps, towards 0.12 eV/Å. Atoms tagged 0 stayed where the potentials put them, and those tagged 2 moved as one body. The undoped stacks' and crystalline oxides' values were calculated beforehand in the DFT code, with the same PAW files. A threshold shift is the vacuum step of a blank, which is the same stack with a layer of HfO₂, less this stack's.", "check_against_measurements": "This method missed its check: for six elements, differences between mean shifts were 0.32 V off, where 0.25 was allowed and predicting no change gives 0.44. That supports a large change's direction, and not its size. The other quantities are unchecked. No measured shift was compared for Ce. No measured shift was compared for Lu.", "limits": "There is no silicon channel, gate metal or fixed charge, and the layer was put at the interface by hand. The potentials have no explicit long-range electrostatics. PET-MAD's energies favour large dipoles more than r²SCAN's do, so it probably exaggerates differences between layers. The slab's free faces can set its gap. The melt's height is fixed by an assumed volume for each oxide, which the added thickness mostly repeats.", "note": "This is one small glass. Its step scatters from glass to glass by 0.6 to 1.2 V, depending on the layer, so only the mean of many is a prediction. A state's shares are as the DFT code divides it among the atoms, and another division would give other shares.", "zero_of_the_shifts": "The blank only adds HfO₂ to HfO₂, which should shift nothing, yet its vacuum step lies 0.26 ± 0.05 V from that of the stack with no layer, for an unknown cause. So the zero of these shifts is unsure by about that much, and those from the blank were mostly more negative than the measured ones.", "threshold_shift_of_all_cells_V": {"mean": -0.427, "standard_error": 0.062, "cells": 127, "mean_from_the_stack_with_no_layer": -0.159}, "r2SCAN": {"vacuum_step_hafnia_less_silica_eV": -2.331, "slab_gap_eV": 0.963, "highest_filled_state_shares": {"O": 0.93, "Si": 0.02, "Hf": 0.0, "Ce": 0.02, "Lu": 0.03}, "lowest_empty_state_shares": {"O": 0.06, "Si": 0.0, "Hf": 0.01, "Ce": 0.93, "Lu": 0.0}, "threshold_shift_V": 0.554, "largest_force_left_eV_per_angstrom": 0.114, "dopants": {"Ce": {"effective_coordination_number": 4.59, "oxygen_bond_angstrom": 2.21, "share_of_its_oxygens_on_Si": 0.55, "share_of_its_oxygens_on_Hf": 0.52}, "Lu": {"effective_coordination_number": 4.74, "oxygen_bond_angstrom": 2.176, "share_of_its_oxygens_on_Si": 0.78, "share_of_its_oxygens_on_Hf": 0.22}}, "Si_O_Si_bridges": 36, "oxygens_on_one_Si": 24, "O_O_bonds": 0}, "structure_from_the_learned_potentials": {"cell_angstrom": [10.5, 10.5, 30.0], "elements": "O O Si O Si Si Si O O O O Si O O O O O O O Si O Si O Si O Si Si O O Si O Si O O O O O Si O O Si O Si Si O O Si O O O O Si Si O O O Si O Si O O O O O O O O Si O Si Si O O O O O Hf O O Hf Hf Hf O O Hf O O O O O Hf O O Hf Hf Hf Hf O O O O O Hf O Hf O O O Hf O O O O O O O Hf Hf Hf Hf Hf O Hf Hf O O O O O O Hf O O Hf O O O Hf O O Hf O O O Ce Lu O O O O Lu Ce O O O O O O O O Ce O O O Ce Ce Ce", "tags": "10101110010010010110101010010010010000111011101000000100111001110110001011212111111121122221121212111121122121122222111111212111111121111221111111111111111111111111111", "positions_angstrom": [[3.824, 1.618, 10.11], [4.858, 1.587, 7.693], [4.934, 6.763, 9.62], [4.294, 5.002, 6.771], [0.376, 10.388, 13.99], [5.335, 2.07, 10.723], [8.422, 3.194, 12.632], [9.667, 4.363, 6.175], [8.791, 8.791, 8.319], [3.944, 8.991, 12.937], [9.619, 6.216, 7.839], [8.195, 3.984, 6.796], [9.872, 3.662, 13.105], [8.882, 0.385, 5.224], [7.023, 5.058, 6.44], [2.906, 6.978, 14.329], [2.601, 3.229, 5.959], [8.317, 6.941, 14.114], [6.155, 3.078, 9.725], [2.325, 1.642, 6.06], [7.751, 5.225, 10.487], [7.65, 1.052, 6.07], [10.092, 7.113, 16.284], [9.894, 7.629, 8.575], [5.194, 8.646, 18.589], [5.708, 5.776, 7.028], [1.197, 8.036, 6.299], [10.259, 6.404, 12.529], [0.794, 8.129, 7.897], [0.125, 5.529, 6.745], [5.905, 7.686, 10.52], [8.999, 10.402, 8.324], [2.305, 1.253, 7.663], [1.248, 1.253, 14.182], [0.942, 1.291, 5.318], [7.701, 0.554, 7.622], [5.988, 5.991, 8.615], [3.509, 1.893, 8.57], [6.196, 0.776, 11.058], [7.225, 4.228, 12.983], [2.188, 2.595, 14.244], [0.524, 9.231, 5.447], [5.442, 9.273, 13.53], [0.2, 6.363, 17.549], [1.895, 7.686, 11.861], [8.339, 3.732, 8.393], [0.813, 3.272, 16.879], [3.242, 3.494, 8.58], [4.696, 9.592, 7.136], [5.389, 7.23, 6.366], [7.774, 2.646, 6.017], [4.857, 0.524, 6.435], [4.173, 8.086, 7.044], [9.671, 10.254, 15.162], [3.883, 7.493, 8.537], [3.593, 0.827, 5.451], [2.542, 8.182, 13.272], [1.638, 6.904, 18.15], [0.718, 6.706, 11.237], [1.544, 5.079, 7.405], [6.196, 0.616, 5.536], [8.407, 2.792, 11.014], [2.304, 3.51, 12.954], [10.206, 7.472, 10.165], [0.556, 6.672, 5.678], [9.13, 0.33, 9.849], [4.258, 5.681, 10.581], [10.387, 0.167, 5.804], [2.803, 8.039, 6.183], [2.924, 4.26, 7.174], [7.647, 3.75, 9.868], [10.269, 0.291, 7.414], [5.042, 2.945, 21.486], [8.498, 1.146, 21.95], [6.073, 4.638, 22.952], [7.829, 8.169, 18.219], [1.798, 6.384, 23.929], [3.071, 7.999, 20.15], [10.063, 2.291, 16.615], [1.72, 6.297, 20.193], [8.525, 1.17, 16.135], [5.238, 2.638, 19.361], [5.009, 9.906, 21.494], [8.458, 8.165, 21.97], [9.484, 1.136, 23.707], [3.12, 4.65, 20.166], [0.709, 1.14, 20.628], [6.072, 1.138, 22.96], [8.27, 2.885, 24.054], [3.128, 8.136, 23.89], [6.961, 6.39, 22.334], [5.433, 6.365, 13.234], [1.492, 3.557, 15.415], [1.799, 9.882, 23.933], [4.073, 8.154, 22.014], [6.962, 2.887, 22.334], [1.621, 2.9, 20.051], [8.268, 6.38, 24.049], [4.165, 6.687, 17.175], [3.468, 9.544, 16.358], [0.467, 7.855, 20.718], [0.55, 4.704, 20.502], [9.485, 4.636, 23.694], [3.664, 2.161, 14.854], [6.978, 4.291, 16.422], [3.124, 1.134, 23.88], [0.047, 2.878, 22.991], [9.878, 2.88, 19.422], [6.962, 9.888, 22.337], [8.476, 4.525, 21.892], [5.063, 6.403, 21.378], [8.267, 9.882, 24.06], [0.046, 6.383, 22.993], [0.046, 9.882, 23.002], [6.071, 8.138, 22.961], [0.759, 4.631, 24.767], [4.017, 4.678, 22.049], [4.016, 1.142, 22.03], [9.137, 1.131, 19.976], [8.968, 4.604, 19.835], [3.255, 8.383, 17.966], [7.586, 6.399, 20.361], [9.484, 8.136, 23.703], [8.979, 8.059, 19.971], [3.126, 4.638, 23.879], [2.604, 6.382, 22.092], [1.433, 9.152, 14.006], [2.568, 9.917, 22.031], [7.81, 4.755, 18.236], [7.062, 10.098, 16.371], [4.72, 6.464, 15.112], [5.451, 1.035, 18.217], [0.758, 1.136, 24.776], [1.342, 9.701, 20.304], [6.836, 2.31, 15.87], [8.286, 0.893, 18.14], [5.334, 4.506, 15.193], [1.798, 2.883, 23.927], [0.757, 8.13, 24.774], [9.918, 9.787, 19.535], [6.752, 9.938, 18.416], [7.201, 2.687, 20.237], [1.818, 2.832, 18.057], [2.556, 2.917, 22.084], [8.027, 8.1, 15.652], [2.963, 4.176, 11.054], [7.922, 1.801, 13.369], [6.848, 8.993, 12.753], [0.311, 4.791, 17.232], [10.039, 10.384, 12.605], [5.724, 2.818, 13.831], [6.988, 6.513, 12.008], [2.064, 9.866, 18.569], [1.346, 5.376, 10.638], [9.819, 6.4, 18.952], [6.623, 6.396, 16.428], [8.655, 4.518, 15.457], [5.374, 4.162, 18.168], [7.49, 9.895, 20.322], [3.47, 1.695, 20.068], [4.698, 0.566, 15.997], [4.815, 2.955, 11.956], [5.573, 8.397, 14.939], [5.473, 0.364, 13.982], [5.958, 6.422, 18.537], [8.144, 0.161, 11.708], [10.165, 5.364, 14.334]]}, "structure_after_r2SCAN": {"cell_angstrom": [10.5, 10.5, 30.0], "elements": "O O Si O Si Si Si O O O O Si O O O O O O O Si O Si O Si O Si Si O O Si O Si O O O O O Si O O Si O Si Si O O Si O O O O Si Si O O O Si O Si O O O O O O O O Si O Si Si O O O O O Hf O O Hf Hf Hf O O Hf O O O O O Hf O O Hf Hf Hf Hf O O O O O Hf O Hf O O O Hf O O O O O O O Hf Hf Hf Hf Hf O Hf Hf O O O O O O Hf O O Hf O O O Hf O O Hf O O O Ce Lu O O O O Lu Ce O O O O O O O O Ce O O O Ce Ce Ce", "tags": "10101110010010010110101010010010010000111011101000000100111001110110001011212111111121122221121212111121122121122222111111212111111121111221111111111111111111111111111", "positions_angstrom": [[3.834, 1.596, 10.099], [4.858, 1.587, 7.693], [4.967, 6.823, 9.601], [4.294, 5.002, 6.771], [0.297, 10.736, 13.97], [5.291, 2.152, 10.723], [8.315, 3.437, 12.732], [9.667, 4.363, 6.175], [8.791, 8.791, 8.319], [3.878, 9.364, 12.826], [9.619, 6.216, 7.839], [8.195, 3.984, 6.796], [9.722, 4.104, 13.08], [8.882, 0.385, 5.224], [7.023, 5.058, 6.44], [2.777, 7.366, 14.23], [2.601, 3.229, 5.959], [8.228, 7.255, 14.013], [6.15, 3.111, 9.711], [2.325, 1.642, 6.06], [7.73, 5.284, 10.508], [7.65, 1.052, 6.07], [9.846, 7.62, 16.216], [9.894, 7.629, 8.575], [4.957, 9.297, 18.299], [5.708, 5.776, 7.028], [1.197, 8.036, 6.299], [10.362, 6.773, 12.628], [0.794, 8.129, 7.897], [0.125, 5.529, 6.745], [5.927, 7.802, 10.469], [8.999, 10.402, 8.324], [2.305, 1.253, 7.663], [1.079, 1.64, 14.223], [0.942, 1.291, 5.318], [7.701, 0.554, 7.622], [5.988, 5.991, 8.615], [3.509, 1.893, 8.57], [6.151, 0.891, 11.172], [7.02, 4.376, 13.003], [2.052, 2.939, 14.323], [0.524, 9.231, 5.447], [5.328, 9.705, 13.483], [-0.044, 6.875, 17.48], [1.858, 8.087, 11.748], [8.339, 3.732, 8.393], [0.578, 3.753, 16.837], [3.242, 3.494, 8.58], [4.696, 9.592, 7.136], [5.389, 7.23, 6.366], [7.774, 2.646, 6.017], [4.857, 0.524, 6.435], [4.173, 8.086, 7.044], [9.549, 10.589, 15.077], [3.883, 7.493, 8.537], [3.593, 0.827, 5.451], [2.463, 8.576, 13.172], [1.403, 7.405, 18.065], [0.734, 6.98, 11.271], [1.544, 5.079, 7.405], [6.196, 0.616, 5.536], [8.303, 2.883, 11.137], [2.359, 3.768, 13.01], [10.153, 7.564, 10.175], [0.556, 6.672, 5.678], [9.104, 0.392, 9.837], [4.342, 5.783, 10.648], [10.387, 0.167, 5.804], [2.803, 8.039, 6.183], [2.924, 4.26, 7.174], [7.625, 3.817, 9.872], [10.269, 0.291, 7.414], [4.775, 3.544, 21.409], [8.226, 1.731, 21.886], [5.795, 5.241, 22.888], [7.591, 8.689, 18.172], [1.52, 6.988, 23.865], [2.883, 8.531, 20.061], [9.87, 2.749, 16.513], [1.472, 6.883, 20.14], [8.352, 1.671, 15.838], [4.99, 3.128, 19.278], [4.735, 10.502, 21.434], [8.186, 8.771, 21.906], [9.205, 1.739, 23.642], [2.833, 5.251, 20.123], [0.418, 1.752, 20.572], [5.794, 1.741, 22.895], [7.991, 3.489, 23.989], [2.85, 8.739, 23.826], [6.683, 6.993, 22.27], [5.406, 6.806, 13.317], [1.339, 3.99, 15.397], [1.52, 10.485, 23.868], [3.802, 8.751, 21.955], [6.684, 3.49, 22.27], [1.332, 3.505, 20.028], [7.989, 6.983, 23.985], [3.977, 7.175, 17.17], [3.068, 9.939, 16.232], [0.225, 8.465, 20.643], [0.272, 5.316, 20.492], [9.207, 5.239, 23.63], [3.47, 2.463, 15.024], [6.711, 4.714, 16.409], [2.846, 1.737, 23.816], [-0.231, 3.481, 22.926], [9.613, 3.505, 19.355], [6.684, 10.491, 22.273], [8.19, 5.111, 21.829], [4.8, 6.998, 21.327], [7.989, 10.485, 23.996], [-0.232, 6.986, 22.929], [-0.232, 10.485, 22.938], [5.793, 8.741, 22.897], [0.48, 5.234, 24.702], [3.747, 5.273, 21.985], [3.747, 1.739, 21.975], [8.836, 1.757, 19.871], [8.716, 5.219, 19.79], [2.986, 8.889, 17.913], [7.335, 6.996, 20.31], [9.206, 8.739, 23.638], [8.746, 8.651, 19.915], [2.848, 5.241, 23.814], [2.334, 6.992, 22.038], [1.396, 9.544, 13.954], [2.29, 10.502, 21.963], [7.548, 5.351, 18.2], [6.994, 10.571, 16.221], [4.532, 6.902, 15.088], [5.232, 1.543, 18.127], [0.48, 1.739, 24.712], [1.065, 10.336, 20.224], [6.582, 2.757, 15.806], [8.052, 1.489, 18.024], [5.053, 4.933, 15.205], [1.519, 3.486, 23.863], [0.479, 8.733, 24.71], [9.639, 10.393, 19.485], [6.629, 10.514, 18.294], [6.933, 3.198, 20.176], [1.551, 3.375, 18.053], [2.284, 3.515, 22.031], [7.816, 8.572, 15.417], [2.932, 4.327, 11.034], [8.084, 2.061, 13.63], [6.82, 9.343, 12.926], [0.074, 5.306, 17.104], [10.077, 10.7, 12.526], [5.362, 3.21, 13.878], [6.924, 6.658, 11.996], [1.818, 10.4, 18.5], [1.396, 5.644, 10.729], [9.587, 6.962, 18.88], [6.418, 6.872, 16.323], [8.382, 4.911, 15.438], [5.161, 4.654, 18.127], [7.205, 10.474, 20.244], [3.19, 2.259, 20.025], [4.528, 0.763, 15.967], [4.725, 3.101, 11.884], [5.313, 8.933, 14.97], [5.302, 0.807, 13.91], [5.794, 7.024, 18.415], [8.164, 0.422, 11.716], [10.016, 5.747, 14.4]]}, "run_times": ["melt and quench of 2 cells with the learned potential PET-MAD, 64 runs (167 atoms): 2,022 to 11,481 s each on 4 vCPUs (AMD EPYC, Intel Xeon).", "r²SCAN relaxation, 128 runs (167 atoms): 419 to 11,751 s each on 16 vCPUs (AMD EPYC, Intel Xeon).", "HSE06 single point, 4 runs (167 atoms): 603 to 1,278 s each on 16 vCPUs (AMD EPYC, Intel Xeon)."]}